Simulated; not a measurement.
{"formula": "Ba2B2O5", "space_group": "Immm", "property": "effective masses", "method": {"name": "r²SCAN without spin–orbit coupling or phonons, as the bare bands' conductivity masses, averaged over each edge's carriers at 300 K", "program": "The DFT code and BoltzTraP2 26.3.1", "known_error": "In our tests against HSE06 with spin–orbit coupling, r²SCAN's mean masses were 8% off for the electrons of 12 semiconductors and 13% off for the holes of nine, which were mostly too light."}, "notes": ["A carrier's mass is the harmonic mean over directions.", "The distance to the next band is the least at one k-point, among the states within 0.1 eV of the edge.", "The remaining notes are on the crystal's structure and ground state.", "The gap in r²SCAN is typically 20 to 30% too narrow, by our tests."], "caution": "The crystal's structure or ground state is in some doubt; see the notes after the results.", "structure": {"cell": {"a": 4.106, "b": 5.787, "c": 13.573}, "sites": [["Ba", "4i", 0, 0, 0.331], ["B", "4i", 0, 0, 0.1021], ["O", "2a", 0, 0, 0], ["O", "8l", 0, 0.2058, 0.1522]], "relaxed_in": "r²SCAN", "starting_structure": "a calculated one from the Alexandria database"}, "values": {"electron_mass_mₑ": 0.58, "electron_masses_by_direction_mₑ": {"along c": 0.45, "along a": 0.64, "along b": 0.7}, "electron_density_of_states_mass_mₑ": 0.58, "effective_density_of_conduction_states_at_300_K_per_cm3": 1.1e+19, "conduction_bottom_at": "Γ", "distance_to_the_next_conduction_band_eV": 0.91, "hole_mass_mₑ": 2.0, "hole_masses_by_direction_mₑ": {"along c": 1.2, "along b": 1.8, "along a": 7.7}, "hole_density_of_states_mass_mₑ": 2.5, "effective_density_of_valence_states_at_300_K_per_cm3": 9.9e+19, "valence_top_at": "Γ", "distance_to_the_next_valence_band_eV": 0.88}, "ground_state": {"method": "r²SCAN", "program": "dft", "energy_above_hull_meV_per_atom": 87, "magnetic_order": "none"}, "notes_on_the_results": {"notes": ["The remaining notes are on the crystal's structure and ground state.", "Another structure of this formula, one from the Materials Project in space group P2_1/c, lies 83 meV per atom below the crystal."]}, "run_times": {"this_property": ["r²SCAN single point with band energies, 4 runs (9 atoms, 60 k-points): from 5 s (bands at 4 k-points) to 14 s (bands at 137 k-points) on 4 vCPUs (Intel Xeon), summing to 38 s.", "r²SCAN single point with band energies, 2 runs (9 atoms, 60 k-points, bands at 320 k-points): 8 to 10 s each on 16 vCPUs (Intel Xeon).", "BoltzTraP2, band interpolation and Boltzmann transport (9 atoms, 2 bands, 307 irreducible k-points): 16 s on 4 vCPUs (AMD EPYC).", "Together these used 8.4 vCPU-minutes."]}}